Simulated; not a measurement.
{"formula": "LiMg14MnO16", "space_group": "Pmmm", "property": "orbital make-up of the electronic states", "method": {"name": "r²SCAN+U (U = 1.7 eV on Mn), with Löwdin's projections of the states", "program": "our DFT code", "known_error": "In our tests on eleven compounds of Cr to Ni, VASP's U, which acts on other orbitals than our DFT code's, gave the d states 1 to 9 points more of the valence edge, in one made the lowest empty state another band's, and moved the d states' centre up by up to 0.4 eV and the anion's p down by up to 0.6 in the five where those were compared, while another choice of orbitals often changes a share by 10 to 60% of itself."}, "notes": ["Our DFT code projects the states on free atoms' orbitals, made orthogonal by Löwdin's method, and our own script averages over energy, so counts and shares are approximate.", "A shell's centre is the mean energy of the middle 80% of its filled states, over all its element's atoms, and its marks are the means around their 10% and 90% points. Its count includes its share of the bonds, so a formally empty shell has one too.", "What a shell has below the lowest energy that is counted, as in the 2s bands of N, O and F, is left out, so its count can be short.", "Energies are from the valence-band top, and states are counted down to −12 eV. A shell may have gaps between its marks, so its centre is a mean and needn't be a level. Weight in a distant band can pull a mark far out, and the centre too.", "The U lowers the filled states of the shell that it acts on and raises the empty ones, so these figures depend on its size.", "The shares of the highest filled and the lowest empty state are means over any states that are degenerate with them. Those within 0.3 eV can differ, since a flatter band nearby can outweigh that state.", "The rest of the states lies in shells that aren't named, such as most elements' outer s, or in no orbital, as between the atoms. Most metals' empty p shells aren't projected on, so their neighbours' counts and shares take in part of that weight.", "The remaining notes are on the crystal's structure and ground state.", "In our tests on oxides, the gap in r²SCAN with a U missed measured ones by 0.5 eV on average, and was about as often too wide as too narrow.", "r²SCAN+U can choose the wrong magnetic order, or give one to a crystal that really has none."], "caution": "The crystal's structure or ground state is in some doubt; see the notes after the results.", "structure": {"cell": {"a": 4.206, "b": 8.375, "c": 8.426}, "sites": [["Li", "1a", 0, 0, 0], ["Mg", "1c", 0, 0, 0.5], ["Mg", "1g", 0, 0.5, 0.5], ["Mg", "2o", 0.5, 0.2421, 0], ["Mg", "2p", 0.5, 0.2477, 0.5], ["Mg", "2s", 0.5, 0, 0.2443], ["Mg", "2t", 0.5, 0.5, 0.2523], ["Mg", "4u", 0, 0.2448, 0.2507], ["Mn", "1e", 0, 0.5, 0], ["O", "1b", 0.5, 0, 0], ["O", "1d", 0.5, 0, 0.5], ["O", "1f", 0.5, 0.5, 0], ["O", "1h", 0.5, 0.5, 0.5], ["O", "2m", 0, 0.2715, 0], ["O", "2n", 0, 0.2523, 0.5], ["O", "2q", 0, 0, 0.254], ["O", "2r", 0, 0.5, 0.2495], ["O", "4v", 0.5, 0.2515, 0.2486]], "relaxed_in": "r²SCAN+U (U = 1.7 eV on Mn)", "starting_structure": "a calculated one from the Materials Project"}, "values": {"filled_shells": {"Mn 3d": {"electrons_per_atom": 5.0, "centre_eV": -4.45, "lower_mark_eV": -6.6, "upper_mark_eV": -1.8}, "O 2p": {"electrons_per_atom": 5.5, "centre_eV": -3.55, "lower_mark_eV": -5.6, "upper_mark_eV": -2.1}}, "shares_within_0.3_eV_of_the_valence_band_top_percent": {"O 2p": 54, "Mn 3d": 42, "the rest": 4}, "shares_within_0.3_eV_of_the_conduction_band_bottom_percent": {"Mn 3d": 52, "O 2p": 41, "the rest": 7}, "shares_of_the_highest_filled_state_percent": {"O 2p": 55, "Mn 3d": 41, "the rest": 4}, "shares_of_the_lowest_empty_state_percent": {"Mn 3d": 52, "O 2p": 39, "the rest": 9}, "other_spins_edge_below_the_valence_band_top_eV": 1.48, "other_spins_edge_above_the_conduction_band_bottom_eV": 1.92, "top_and_bottom_have_opposite_spins": false}, "ground_state": {"method": "r²SCAN+U", "program": "our DFT code", "energy_above_hull_meV_per_atom": 14, "magnetic_order": "ferromagnetic", "kind_of_order_is_decided_in_this_method": false}, "notes_on_the_results": {"notes": ["The remaining notes are on the crystal's structure and ground state.", "The magnetic order is undecided, since the lowest states are too close to rank with confidence.", "The gap depends on the order: in r²SCAN+U and on the same k-points, another state, with opposed spins and no net moment, has a gap that is 0.09 eV wider.", "The electrons with a U may settle in several states, and this is the lowest that a search found in this cell."]}, "run_times": {"this_property": ["Our DFT code, r²SCAN+U single point with density of states (32 atoms, 112 k-points, 637-point k-mesh for the density of states, spin-polarised): 3.2 min on 16 vCPUs (Intel Xeon)."]}}